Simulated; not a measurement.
{"formula": "MgZn2O3", "space_group": "Imm2", "property": "point defect", "of": {"defect": "Ho on Zn's site"}, "method": {"name": "r²SCAN supercell at one k-point, searched from several starting structures in PBEsol, corrected for its size, and set against HSE06's band edges, with the 4f electrons of Ho held in the core, as many as Ho³⁺ has", "program": "VASP 6.6.1, with our DFT code for the band edges and the permittivity, and pydefect 0.10.1 for the correction", "known_error": "This sort of defect wasn't checked systematically, but donors' levels deeper than 0.1 eV were 0.4 eV from measured ones on average, and anion vacancies' 0.6 eV; any level at which the 4f shell of Ho gains or loses an electron is missing, and so is any charge that needs one; formation energies were 0.5 eV off for Schottky and Frenkel pairs, nearly all in halides, and a like calculation of neutral oxygen vacancies was 0.8 eV off."}, "notes": ["Charges from +1 to −1 were calculated, in a supercell of 54 atoms whose images lie 9.6 Å apart. There, at one mean-value k-point, away from Γ, VASP relaxed ten defect structures with PBEsol, and then, with r²SCAN, the best at each charge that the defect held. A relaxation stops, often at its first step in the second functional, once it is predicted to gain under 4 meV more in the first or 8 meV in the second, and that gain is counted. One that runs out of steps may have up to 50 meV left. The size correction (after Kumagai and Oba) uses a static permittivity of 7.5 to 7.8 by axis.", "The remaining notes are on the crystal's structure and ground state.", "The gap of an oxide of Zn, Cd, In or tetravalent Sn in r²SCAN is often half the real one."], "caution": "Some of these results are doubtful; see the notes after them.", "structure": {"cell": {"a": 3.231, "b": 9.662, "c": 4.536}, "sites": [["Mg", "2a", 0, 0, 0], ["Zn", "4d", 0, 0.3333, 0.9961], ["O", "2b", 0, 0.5, 0.7443], ["O", "4d", 0, 0.1656, 0.7481]], "relaxed_in": "r²SCAN", "starting_structure": "a calculated one from the Alexandria database"}, "values": {"host_band_gap_eV": 3.21, "stable_charges": [1, 0], "transition_levels": [{"charges": "+1/0", "above_valence_band_eV": 3.14, "below_conduction_band_eV": 0.06, "kind": "shallow donor"}], "formation_energy_with_fermi_level_at_valence_band_top_eV": {"+1": -1.36, "0": 1.78}, "formation_energy_with_fermi_level_in_mid_gap_eV": 0.25, "growth_for_these_energies": {"favours_the_defect": "most", "chemical_potentials_from_elements_at_0_K_eV": {"Ho": -4.96, "Zn": 0.0}, "in_equilibrium_with": ["the phases into which the crystal would decompose, in its place", "elemental Zn", "solid ZnO from the Materials Project", "solid Ho₂O₃ from the Materials Project"]}}, "ground_state": {"method": "r²SCAN", "program": "our DFT code", "energy_above_hull_meV_per_atom": 47, "magnetic_order": "none"}, "notes_on_the_results": {"notes": ["Aligned by the mean electrostatic potential, HSE06's valence-band top lies 0.91 eV below r²SCAN's, and its conduction-band bottom 0.31 eV above r²SCAN's, whose gap is 1.98 eV with the supercell's settings. Unless it is said below, a deep level stays put while those edges move, so its depth changes by that edge's shift.", "The level (+1/0) is shallow: no deeper state of its electron was found by a search that began in PBEsol, and a hydrogen-like model with a calculated band mass of 0.27 free-electron masses binds it by roughly 0.064 eV.", "At a charge of +1, it has 4 O at 2.10 Å, where Zn had 4 O at 1.98 Å.", "These energies put the crystal 47 meV per atom above its competing phases of other formulas, so it is taken as level with them, which narrows the chemical potentials' range or fixes them.", "The 4f electrons of Ho are held in the core, so any band edge, level or trapping that they would bring is left out. At a charge of −1 the extra electrons spread widely from each of the search's usual starting structures that settled in PBEsol, whose conduction band lies too low. So four distorted starting structures were relaxed again at a k-point where that band lies 1.01 eV higher. None gave a settled structure with those electrons localised in the gap. A DX centre isn't ruled out.", "O₂ is taken as no richer than at 1000 K and 1 bar, and all else is at 0 K. With the Fermi level less than 1.36 eV above the valence-band top its energy is below zero, so it would form until it had pushed the Fermi level back.", "Only the nearest neighbours are listed, so longer bonds may be left out. HSE06 often makes so wide a gap too narrow, by a few tenths of an eV or, in the widest, by over 2 eV, so levels may lie further from one edge or both than is given, and one just inside the true gap may be missed. The edges' error also passes into the formation energies of charged states, and of those with a shallow or localised carrier."]}, "run_times": {"this_property": ["Our DFT code, r²SCAN single point (6 atoms, 128 k-points): 6 s on 4 vCPUs (AMD EPYC).", "Our DFT code, HSE06 single point with band energies (6 atoms, 135 k-points, bands at 1 k-point): 20 s on 16 vCPUs (AMD EPYC).", "Our DFT code, r²SCAN single point with band energies (6 atoms, 243 k-points, bands at 4 k-points): 9 s on 4 vCPUs (AMD EPYC).", "Our DFT code, r²SCAN DFPT Γ-point phonons, permittivity and Born charges with their ground state (6 atoms, 192 k-points, further k-points of its own for the field's response): 48 s on 4 vCPUs (Intel Xeon 6975P-C).", "pydefect, finite-size charge corrections, 9 runs: 2 to 3 s each on 4 vCPUs (AMD EPYC), summing to 21 s.", "Its runs, timed or not, include those on the perfect crystal, and any on an element, but not those behind its hull of competing phases."]}}